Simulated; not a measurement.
{"material": "amorphous Bi₆₃Nb₂₅Al₁₂ oxide", "nominal_atomic_percent": {"Al": 4.36, "Bi": 22.91, "Nb": 9.09, "O": 63.64}, "how_its_cells_were_made": "The learned potential PET-MAD-S 1.6 cooled 6 melts of about 99 atoms (starting temperature 3500 to 4400 K) at 78 to 96 K/ps, with its pressure corrected to DFT's, to 45% of their starting temperature, and then to 300 K in a few ps. VASP, in r²SCAN+rVV10 without spin, then relaxed each glass's atoms and volume at 0 K. Springs kept the hot anions from pairing. So fast a quench leaves more disorder than a real glass has, and the composition may really crystallise or unmix.", "cell": "Number 1 of 6. One cell's values scatter about the glass's.", "atoms_in_the_cell": {"Al": 4, "Bi": 23, "Nb": 9, "O": 63}, "structure": {"method": "A learned potential's quench, last relaxed in r²SCAN+rVV10 by our DFT code.", "cubic_cell_side_angstrom": 11.639, "positions_angstrom": {"Al": [[7.26, 8.36, 4.62], [8.96, 5.99, 4.3], [1.79, 0.69, 1.84], [0.08, 7.3, 4.17]], "Bi": [[4.58, 10.49, 3.21], [9.57, 11.29, 4.68], [5.28, 11.26, 11.13], [10.97, 3.21, 5.93], [8.76, 5.43, 7.85], [1.34, 5.99, 6.8], [4.93, 4.71, 6.76], [3.8, 0.44, 6.95], [0.14, 7.38, 9.96], [11.25, 10.02, 1.45], [0.21, 0.04, 7.94], [8.8, 9.96, 9.68], [1.27, 10.27, 4.68], [7.52, 2.76, 4.77], [2.37, 7.72, 1.43], [0.34, 3.71, 9.56], [5.57, 3.17, 9.96], [10.21, 3.2, 2.5], [6.28, 8.06, 7.91], [2.94, 3.82, 1.38], [5.44, 5.49, 3.44], [9.95, 6.98, 1.18], [10.32, 1.07, 11.22]], "Nb": [[8.54, 1.78, 7.95], [3.19, 9.41, 9.0], [3.93, 8.19, 5.49], [9.98, 8.33, 6.77], [9.07, 4.16, 11.17], [2.5, 1.3, 10.17], [6.61, 2.5, 1.29], [2.85, 2.56, 4.64], [7.37, 9.58, 1.49]], "O": [[7.36, 10.57, 11.4], [6.48, 5.92, 7.86], [10.94, 3.29, 11.61], [11.46, 11.64, 5.77], [0.42, 5.79, 4.96], [9.22, 3.09, 9.6], [10.46, 10.33, 10.87], [0.49, 1.14, 10.08], [4.17, 10.06, 5.58], [1.87, 2.04, 2.97], [1.13, 5.65, 9.61], [6.83, 2.52, 8.26], [2.4, 10.27, 7.55], [10.22, 6.82, 3.31], [3.27, 5.89, 1.8], [9.41, 5.01, 1.41], [2.76, 1.16, 0.44], [8.91, 0.39, 9.23], [2.65, 0.68, 5.16], [4.39, 2.55, 5.83], [0.52, 6.92, 0.58], [6.24, 0.96, 2.11], [11.31, 10.82, 3.4], [7.7, 7.92, 0.96], [6.69, 3.7, 2.79], [8.66, 2.56, 1.13], [4.32, 1.36, 9.52], [8.77, 3.37, 6.58], [4.89, 3.35, 0.72], [0.13, 0.45, 1.17], [6.37, 4.62, 5.28], [6.01, 8.06, 5.81], [2.74, 10.89, 10.13], [4.08, 8.39, 3.55], [8.54, 8.98, 5.63], [8.83, 7.61, 8.22], [6.86, 9.59, 3.41], [7.21, 4.21, 11.24], [5.05, 9.76, 9.48], [10.66, 1.86, 7.62], [2.39, 3.19, 10.28], [9.72, 5.77, 10.48], [6.51, 1.66, 11.08], [2.39, 10.83, 2.55], [2.16, 8.18, 9.92], [9.15, 10.19, 1.89], [1.72, 3.47, 5.71], [10.11, 9.89, 7.78], [2.14, 7.91, 5.75], [11.56, 7.39, 7.63], [9.38, 1.65, 3.88], [4.12, 8.02, 7.66], [9.29, 6.37, 5.99], [8.24, 0.72, 6.49], [11.19, 8.61, 5.25], [4.18, 6.09, 5.33], [11.23, 4.63, 7.43], [1.09, 8.16, 3.05], [3.83, 3.76, 3.4], [2.09, 1.25, 8.05], [7.49, 6.81, 3.83], [5.34, 9.83, 1.27], [9.06, 4.24, 4.06]]}}, "density": {"method": "The volume that VASP's r²SCAN+rVV10 gave after the learned potential's quench.", "known_error": "It was 4% from the measured density (root mean square) in 45 oxide glasses and dense films.", "g_per_cm3": 7.12}, "thermal_conductivity": {"method": "Calculated by the harmonic theory of Allen and Feldman, in r²SCAN+rVV10 without spin, by our plane-wave PAW DFT code. That relaxed the cell's atoms again at its volume, to 0.003 eV/Å, and found its force constants by perturbation theory, at 500 eV and Γ. They were interpolated to 4×4×4 wavevectors, with the long-ranged forces of the Born charges. A mode's diffusivity sums its couplings to the others by the heat flux, and we gave that sum's delta function a Gaussian's standard deviation of 0.94 meV, which is four spacings of the lower half of the modes. The modes have Bose–Einstein statistics, and the structure is frozen at every temperature. Anharmonicity, the long free paths of sound waves, any electrons' heat and a film's interfaces are left out.", "known_error": "It usually reads low, and it failed its check on films. For about 55 bulk oxide glasses at room temperature, it gave a median 0.8 of the measured value, and 0.65 to 1.1 for eight in ten. About a quarter of those were measured as diffusivities, which we multiplied by our own heat capacities. For 19 oxide and nitride films the median was 0.8 too, but that range was 0.5 to 1.6, and it predicted the changes between one laboratory's films no better than assuming none. In–Zn and In–Ga–Zn oxides read 0.45 to 0.75, and no oxide of Hf or Zr could be checked. Other temperatures are nearly unchecked, and the cold values can be much lower still, as Si₃N₄'s was at 100 K.", "at_300_k_w_per_m_k": 0.593, "along_x_y_and_z_at_300_k_w_per_m_k": [0.591, 0.545, 0.642], "by_temperature_w_per_m_k": {"100 K": 0.305, "150 K": 0.414, "200 K": 0.495, "250 K": 0.552, "300 K": 0.593, "400 K": 0.643, "500 K": 0.671, "600 K": 0.688}}, "dielectric_response": {"method": "Perturbation theory in r²SCAN+rVV10 by our DFT code, on a shifted 2×2×2 mesh, with the ions' part from the harmonic modes at Γ. One soft mode can dominate that part in a cell.", "known_error": "These weren't themselves checked against measurements. In 356 oxide cells both constants were a median 2% above those of a method in VASP, whose static constant erred by about 25% against measured oxides. That one was 1.6 to 1.8 times too high for five of nine films with much La or Zr, and only 0.4 to 0.6 of the four highest measured constants, those of Nb₂O₅, SrTa₂O₆, LaLuO₃ and a bismuth borate.", "electronic_dielectric_constant": 4.89, "static_dielectric_constant": 35.2, "mean_born_charges_e": {"Al": 3.06, "Bi": 4.22, "Nb": 5.95, "O": -2.59}}, "run_times": ["r²SCAN+rVV10 relaxation, perturbation theory with a field and Allen–Feldman sums in our DFT code (99 atoms): 780 s on 16 vCPUs (AMD EPYC)."]}